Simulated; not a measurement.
{"material": "amorphous Hf₅₇Al₄₃ oxynitride with 11% N", "family": "amorphous high-κ oxides", "design": {"base": "Hf", "second": "Al", "second_percent": 43, "third": null, "third_percent": 0, "fourth": null, "fourth_percent": 0, "nitrogen": 11}, "nominal_atomic_percent": {"Al": 15.97, "Hf": 21.17, "N": 6.91, "O": 55.94}, "method": "The learned potential PET-MAD-S 1.6 cooled 6 melts of about 99 atoms (starting temperature 3900 to 4500 K) at 85 to 99 K/ps, with its pressure corrected to DFT's, to 45% of their starting temperature, and then to 300 K in a few ps. r²SCAN+rVV10 then relaxed each glass's atoms and volume at 0 K. Springs kept the hot anions from pairing. So fast a quench leaves more disorder than a real glass has, and the composition may really crystallise or unmix. VASP then calculated the cells in r²SCAN+rVV10 at one k-point, without spin. A cell counts as relaxed if no force is over 0.15 eV/Å. A learned potential proposes how the ions follow a strain or a field, and directions in which it slides are pinned. That can leave one cell's modulus a fifth too high. The moduli are Voigt's averages, an upper bound. Neighbours are counted within 1.32 times the cation's usual distance to its three nearest anions, and their means are over the cations. The mean bond length averages each kind of bond's median. The formation energy is from the elements' crystals and molecules, whose runs had their own cutoff and k-meshes, with no correction. The electrons' responses are plain r²SCAN's. The spectrum is of independent electrons on a finer mesh, with the empty bands raised by HSE06's shift. Tauc's line is fitted where α is 30,000 to 200,000 per cm, and no gap is given where it ends well below the cells' lowest transitions. The index is at 633 nm, from ε∞ in a finite field, with that spectrum's dispersion.", "check_against_measurements": {"summary": "Against measurements on dense films and bulk glasses of oxides and oxynitrides, this method's mean error, and its root-mean-square error in a change, were: density 1% low and 5% (45 cases); Young's modulus 18% low and 21% (29 cases); index 1% high and 3% (34 cases); dielectric constant κ 3% low and 37% (76 cases); Tauc gap 13% low and 23% (31 cases, and 1 with no value). Over amorphous materials of all sorts, they were 1% high and 2% for 50 bond lengths, and 1% high and 13% for 53 coordination numbers. No formation energy or thermal conductivity was compared.", "properties": {"density": {"bar": "met", "least_change_taken_as_resolved": "12%"}, "Young's modulus": {"bar": "missed, with an error in a change of 21% (23% among films), against a bar of 11% and 64% for predicting no change", "least_change_taken_as_resolved": "26%"}, "refractive index": {"bar": "missed, with an error in a change of 4.1% among films, against a bar of 3.5% and 19% for predicting no change", "least_change_taken_as_resolved": "7%"}, "dielectric constant κ": {"bar": "missed, with an error in a change of 37% (45% among films), against a bar of 15% and 90% for predicting no change", "least_change_taken_as_resolved": "57%"}, "Tauc gap": {"bar": "missed, with an error in a change of 23%, against a bar of 9% and 39% for predicting no change", "least_change_taken_as_resolved": "26%"}, "mean bond length": {"bar": "missed, with an error in a change of 2.7% among films, against a bar of 2% and 22% for predicting no change", "least_change_taken_as_resolved": "4%"}, "mean coordination number": {"bar": "missed, with an error in a change of 13% (15% among films), against a bar of 10% and 69% for predicting no change", "least_change_taken_as_resolved": "17%"}}}, "density_g_per_cm3": {"mean": 7.17, "standard_error": 0.087, "cells": 6}, "youngs_modulus_gpa": {"mean": 153.842, "standard_error": 5.937, "cells": 6}, "refractive_index": {"mean": 2.003, "standard_error": 0.013, "cells": 4}, "static_dielectric_constant": {"mean": 14.879, "standard_error": 0.62, "cells": 4}, "tauc_gap_ev": {"mean": 4.562, "standard_error": 0.121, "cells": 4}, "mean_coordination": {"mean": 5.468, "standard_error": 0.08, "cells": 6}, "mean_bond_length_angstrom": {"mean": 2.002, "standard_error": 0.006, "cells": 6}, "formation_energy_ev_per_atom": {"mean": -3.271, "standard_error": 0.006, "cells": 6}, "reuss_lower_bound_on_youngs_modulus_gpa": 142.041, "neighbours": {"Al": {"N": {"number": 0.453, "median_distance_angstrom": 1.861}, "O": {"number": 4.147, "median_distance_angstrom": 1.813}}, "Hf": {"N": {"number": 0.872, "median_distance_angstrom": 2.111}, "O": {"number": 5.256, "median_distance_angstrom": 2.106}}, "N": {"Al": {"number": 1.049, "median_distance_angstrom": 1.861}, "Hf": {"number": 2.659, "median_distance_angstrom": 2.111}}, "O": {"Al": {"number": 1.19, "median_distance_angstrom": 1.813}, "Hf": {"number": 1.985, "median_distance_angstrom": 2.106}}}, "spectrum": {"note": "Near and below the gap it includes the defect states that so fast a quench leaves.", "photon_energy_ev": [3.6, 4.1, 4.6, 5.1, 5.6, 6.1, 6.6, 7.1, 7.6], "epsilon_2": [0.0, 0.001, 0.043, 0.262, 0.705, 1.393, 2.112, 2.993, 3.701]}, "notes_on_the_results": {"remarks": ["HSE06's highest filled and lowest empty levels at Γ, which may be a defect's, lie 4.42, 4.16, 4.25, 4.33 eV apart in the cells. It puts the six levels on each side of the gap 0.97 eV further apart, on average, than r²SCAN does.", "Tauc's line is fitted to the cells' mean r²SCAN spectrum of independent electrons, raised by that much, where α is 30,000 to 200,000 cm⁻¹. α first reaches 10,000 cm⁻¹ at 4.80 eV and 100,000 cm⁻¹ at 5.70 eV.", "The cells' own indices are 2.018, 1.983, 2.032, 1.979, and those cells' mean density is 7.240 g/cm³."]}, "run_times": ["melt and quench on the learned potential PET-MAD-S 1.6 (with VASP's single points, to correct its pressure), 6 runs (97 to 102 atoms): 6,469 to 7,012 s each on 4 vCPUs (AMD EPYC).", "r²SCAN+rVV10 relaxation in VASP, 6 runs (97 to 102 atoms): 295 to 890 s each on 16 vCPUs (AMD EPYC, Intel Xeon).", "r²SCAN response to a field in VASP, 4 runs (97 to 102 atoms): 1,087 to 1,523 s each on 16 vCPUs (AMD EPYC).", "r²SCAN+rVV10 force constants in VASP, 4 runs (97 to 102 atoms): 485 to 710 s each on 16 vCPUs (AMD EPYC, Intel Xeon).", "r²SCAN+rVV10 elastic constants in VASP, 6 runs (97 to 102 atoms): 657 to 1,324 s each on 16 vCPUs (AMD EPYC, Intel Xeon).", "HSE06 levels in VASP, 4 runs (97 to 102 atoms): 147 to 288 s each on 16 vCPUs (AMD EPYC, Intel Xeon).", "r²SCAN optical spectrum in VASP, 4 runs (97 to 102 atoms): 549 to 715 s each on 16 vCPUs (AMD EPYC, Intel Xeon)."]}